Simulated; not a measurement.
{"formula": "Cr5C2", "space_group": "C2/c", "property": "magnetic moments under pressure", "method": {"name": "r²SCAN, from cells of slightly less and more volume with the shape and atoms relaxed, at 0 K", "program": "dft", "known_error": "In our tests of r²SCAN on three strongly magnetic metals, the net moment's fall with pressure was within 12% of the measured one in two of them, but three times too small in YFe₂, and in 29 crystals whose d ln m/d ln V was 1 or more, another meta-GGA found no magnetic order in half, and typically differed by a factor of two in the rest."}, "notes": ["The remaining notes are on the crystal's structure and ground state.", "r²SCAN puts the magnetic metals Cr, Fe and Co too low in energy beside many of their compounds, so one that has been made can seem unstable, most of all where that element is among its competing phases.", "r²SCAN can give a metal moments that are too large, or that the real one lacks, and can choose the wrong order."], "caution": "The crystal's structure or ground state is in some doubt; see the notes after the results.", "values": {"log_moment_slope_with_log_volume": 6.97, "hydrostatic_bulk_modulus_GPa": 163}, "structure": {"cell": {"a": 11.501, "b": 4.608, "c": 5.157, "beta": 97.51}, "sites": [["Cr", "4e", 0, 0.0931, 0.25], ["Cr", "8f", 0.0996, 0.4094, 0.924], ["Cr", "8f", 0.2194, 0.0924, 0.3103], ["C", "8f", 0.1125, 0.1874, 0.5876]], "relaxed_in": "r²SCAN", "starting_structure": "a calculated one from the Alexandria database"}, "ground_state": {"method": "r²SCAN", "program": "dft", "energy_above_hull_meV_per_atom": 90, "magnetic_order": "ferrimagnetic", "kind_of_order_is_decided_in_this_method": false}, "notes_on_the_results": {"notes": ["With 2% less and more volume (steps of 0.02 in ln V), and the shape and atoms relaxed, in the same magnetic order, the pressure changes by +3.46 and −3.08 GPa, which is a bulk modulus of 163 GPa. Each 1% of volume changes a by 0.37%, b by 0.40% and c by 0.23%, and the angles too.", "The integral of the spin density's size, which is 0.96 μB per atom, changes by −14.77% when squeezed and by +13.10% when stretched, so d ln m/d ln V is 6.97. The net moment changes by −0.010 and −0.008 μB per formula unit.", "The remaining notes are on the crystal's structure and ground state.", "The magnetic order is undecided, since the lowest states are too close to rank with confidence."]}, "run_times": {"this_property": ["r²SCAN relaxation in a fixed cell, 9 runs (14 atoms, 720 k-points, spin-polarised): from 57 s (3 steps) to 1.9 min (5 steps) on 16 vCPUs (AMD EPYC), summing to 12 min."]}}